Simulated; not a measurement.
{"formula": "Rb6Br2Cl3F", "space_group": "C2/m", "property": "relaxed structure and formation energy", "method": {"name": "r²SCAN+rVV10", "program": "dft"}, "notes": ["A learned potential took the relaxation's first steps, and DFT finished it. No distortion of lower symmetry was looked for, except any that an order of spins or orbitals brings, so the crystal may be unstable against one.", "The hull is built from a list of measured and predicted phases of these elements, in the same method. Most of those were relaxed by a learned potential and then loosely by DFT, which in a few left the potential's cell as it was.", "A label such as Rb1 counts that element's sites, in the structure's order.", "The formation energy is relative to bcc Rb, solid Br₂, Cl₂ molecules and F₂ molecules.", "Our list of phases has no other structure of this formula, so none was compared.", "The gap of a halide in r²SCAN+rVV10 is typically 25 to 35% too narrow, by our tests."], "values": {"formation_energy_eV_per_atom": -2.24, "energy_above_hull_meV_per_atom": 48, "cohesive_energy_eV_per_atom": 3.3, "band_gap_eV": 5.01, "gap_is_direct": true, "least_direct_gap_eV": 5.01, "density_g_per_cm3": 3.19, "volume_Å3_per_atom": 34.57, "magnetic_order": "none", "dimensions_of_bonding": 3, "is_polar": false, "nearest_neighbours_Å": {"Rb–F": 2.98, "Rb–Cl": 3.2, "Rb–Br": 3.3}, "neighbours": {"Rb1": "1 F at 2.98 Å, 3 Cl (2 at 3.20 and 1 at 3.43 Å) and 2 Br at 3.32 Å [RbFCl₃Br₂ octahedron, angles 84 to 97°]", "Rb2": "3 Cl (1 at 3.20 and 2 at 3.22 Å) and 3 Br at 3.35 Å [RbCl₃Br₃ octahedron, angles 87 to 94°]", "Rb3": "2 F at 3.10 Å, 3 Cl (1 at 3.24 and 2 at 3.44 Å) and 1 Br at 3.30 Å [RbF₂Cl₃Br octahedron, angles 84 to 96°]", "Br": "6 Rb (1 at 3.30, 2 at 3.32 and 3 at 3.35 Å)", "Cl1": "6 Rb (2 at 3.20 and 4 at 3.44 Å)", "Cl2": "6 Rb at 3.20 to 3.43 Å", "F": "6 Rb (2 at 2.98 and 4 at 3.10 Å)"}, "lowest_mixture_of_other_formulas": [{"formula": "RbCl", "space_group": "Pm-3m", "share_of_atoms": 0.5, "formation_energy_eV_per_atom": -2.282, "structure_is_from": "the Materials Project"}, {"formula": "RbBr", "space_group": "Pm-3m", "share_of_atoms": 0.333, "formation_energy_eV_per_atom": -1.985, "structure_is_from": "the Materials Project"}, {"formula": "RbF", "space_group": "Fm-3m", "share_of_atoms": 0.167, "formation_energy_eV_per_atom": -2.916, "structure_is_from": "the Materials Project"}], "energy_above_that_mixture_meV_per_atom": 48}, "structure": {"cell": {"a": 20.017, "b": 4.598, "c": 9.263, "beta": 103.3}, "sites": [["Rb", "4i", 0.1532, 0, 0.5687], ["Rb", "4i", 0.1641, 0, 0.0943], ["Rb", "4i", 0.4953, 0, 0.7212], ["Br", "4i", 0.3358, 0, 0.1683], ["Cl", "2a", 0, 0, 0], ["Cl", "4i", 0.3291, 0, 0.6593], ["F", "2c", 0, 0, 0.5]], "relaxed_in": "r²SCAN+rVV10", "before_relaxation": {"source": "a calculated one from the Alexandria database", "space_group": "C2/m", "cell": {"a": 20.484, "b": 4.66, "c": 9.56, "beta": 102.95}, "sites": [["Rb", "4i", 0.1527, 0, 0.5675], ["Rb", "4i", 0.1628, 0, 0.0958], ["Rb", "4i", 0.4969, 0, 0.7199], ["Br", "4i", 0.3348, 0, 0.1676], ["Cl", "2a", 0, 0, 0], ["Cl", "4i", 0.3329, 0, 0.6605], ["F", "2c", 0, 0, 0.5]]}}, "notes_on_the_results": {"notes": ["The RbCl in the mixture lies 5 meV per atom below its usual form, which is in space group Fm-3m (COD 9009736).", "The RbBr in the mixture lies 3 meV per atom below its usual form, which is in space group Fm-3m (COD 9009737).", "No moments survive from a start with parallel spins.", "The band gap is direct, at Γ."], "on_the_method": {"known_error": "On compounds with a large volume per atom in our tests, it missed measured formation enthalpies by 0.06 eV per atom and volumes by 1.7% on average. Its competing phases and elements may have used any of our builds. Put on one zero, their energies agreed within 0.13 meV per atom in nine of ten, but about one magnetic run in fifty ended in another state."}}, "run_times": {"relaxation_and_ground_state": ["The learned potential PET-MAD, first guess at the structure, which DFT may not use (12 atoms): 16 s on 4 vCPUs (AMD EPYC).", "r²SCAN+rVV10 single point (12 atoms, 25 k-points, spin-polarised): 19 s on 4 vCPUs (Intel Xeon).", "r²SCAN+rVV10 single point (12 atoms, 96 k-points): 5 s on 16 vCPUs (AMD EPYC).", "r²SCAN+rVV10 relaxation (12 atoms, 25 k-points, 6 steps): 8 s on 16 vCPUs (Intel Xeon).", "r²SCAN+rVV10 single point with band energies (12 atoms, 25 k-points, bands at 62 k-points): 12 s on 16 vCPUs (Intel Xeon).", "r²SCAN+rVV10 single point with band energies (12 atoms, 25 k-points, bands at 5 k-points): 13 s on 4 vCPUs (Intel Xeon).", "Together these used 9.9 vCPU-minutes."]}}